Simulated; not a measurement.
{"formula": "RaZnO2", "space_group": "P3_121", "property": "refractive index and optical absorption", "method": {"name": "r²SCAN by independent particles, moved to HSE06's gap, without excitons, local fields, phonons or spin–orbit coupling", "program": "dft", "known_error": "In our tests on 54 crystals with direct gaps over 1.2 eV, it missed the refractive index measured below the gap by 3% on average, while Abbe numbers were about a quarter too high, and absorption near the edge was often only half the measured."}, "notes": ["The onsets share the error of HSE06's gap. In our tests on 31 oxides and halides of Zn, Cd, Ga, In, Ge, Sn or Sb, HSE06's gap was nearly always narrower than the measured one, by 0.55 eV on average.", "The remaining notes are on the crystal's structure and ground state.", "Nearly all the compounds of Ra from which the hull is built are copies of like elements' compounds, so a missing competing phase is likelier than usual.", "The gap of an oxide of Zn, Cd, In or tetravalent Sn in r²SCAN is often half the real one."], "structure": {"cell": {"a": 5.984, "c": 6.864}, "sites": [["Ra", "3a", 0.3461, 0, "1/3"], ["Zn", "3b", 0.4202, 0, "5/6"], ["O", "6c", 0.1409, 0.7108, 0.9649]], "relaxed_in": "r²SCAN", "starting_structure": "a guess, made by putting other elements into another crystal's structure, with its cell estimated from like compounds, by learned potentials and a fit to DFT's volumes"}, "values": {"refractive_index_at_long_wavelengths": 1.94, "electronic_permittivity": 3.75, "refractive_index_at_589_nm": 1.99, "refractive_index_at_589_nm_by_polarisation": {"across c": 1.98, "along c": 1.99}, "birefringence_at_long_wavelengths": 0.01, "birefringence_at_589_nm": 0.009, "abbe_number": 24, "onset_of_direct_absorption_at_1_per_μm_eV": 3.44, "onset_above_band_gap_eV": 0.05, "onset_of_direct_absorption_at_10_per_μm_eV": 4.36, "direct_absorption_at_589_nm_per_μm": 0, "efficiency_of_an_ideal_solar_cell_0.5_μm_thick_by_direct_absorption_percent": 1.4}, "ground_state": {"method": "r²SCAN", "program": "dft", "energy_above_hull_meV_per_atom": 0, "magnetic_order": "none"}, "notes_on_the_results": {"notes": ["Every transition is moved up by 1.02 eV, which makes the least direct gap 3.42 eV, as in HSE06. The band gap in HSE06 is 3.39 eV, and without phonons nothing is absorbed between the two.", "The transition across r²SCAN's least direct gap, at Γ, is allowed: its Kane energy 2|p|²/m is 3.09 eV, as a mean over polarisations (4.6 across c and 0.00 along c). That is summed over the 2 transitions within about 0.03 eV of the lowest.", "Some polarisation reaches 1 per μm at 3.43 eV, and at 3.64 eV all of them do, a spread of 0.21 eV. By axis, it is first reached at 3.43 eV across c and 3.64 eV along c.", "Up to 10 eV, the mean ε₂, smoothed by 0.1 eV, has peaks of 3.2 at 6.8 eV and 3.6 at 8.8 eV."]}, "run_times": {"this_property": ["HSE06 single point with band energies (12 atoms, 4×4×4 k-mesh, bands at 3 k-points): 30 s on 16 vCPUs (AMD EPYC).", "r²SCAN single point with independent-particle optics, 2 runs (12 atoms, 100 k-points): 39 s (1 k-point for the optics, 34 empty bands) and 17 min (58 empty bands, k·p interpolation between the k-points) on 4 vCPUs (Intel Xeon).", "Together these used 80 vCPU-minutes."]}}